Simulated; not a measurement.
{"formula": "Y3C", "space_group": "Immm", "property": "surface energy and work function", "of": {"face": "(0 0 1)", "termination": "Y, with YC at 1.68 Å beneath it as cut"}, "method": {"name": "r²SCAN+rVV10 on a slab", "program": "dft", "known_error": "In our r²SCAN tests on four faces of Fe and Ni, work functions were 0.25 to 1.0 eV too low, and Fe's mean surface energy matched measurement; other magnets' are untested."}, "notes": ["The slab was started in the crystal's magnetic order, and no other was tried at the face.", "The surface stress is rough: in our test on one face of a metal, it went from 0.8 to 1.9 N/m with the mesh and the thickness.", "Layers, chains or molecules can stay where the learned potential left them, with forces under the limit, so the outer atoms' moves are unsure.", "The cut breaks no bond between nearest neighbours.", "The slab is bare and stoichiometric. A learned potential (PET-OMat) chose its cut and starting positions, from which r²SCAN+rVV10 relaxed it. A reconstruction may have been missed, and no other thickness was tried.", "The remaining notes are on the crystal's structure and ground state.", "r²SCAN+rVV10 can give a metal moments that are too large, or that the real one lacks, and can choose the wrong order."], "values": {"surface_energy_J_per_m2": 0.98, "cleavage_energy_meV_per_A2": 122.4, "work_function_eV": 3.03, "tensile_surface_stress_averaged_over_directions_N_per_m": 0.7, "outer_atoms_move_out_from_slab_middle_A": {"Y": -0.08}}, "structure": {"cell": {"a": 3.63, "b": 5.02, "c": 11.316}, "sites": [["Y", "2a", 0, 0, 0], ["Y", "4i", 0, 0, 0.3515], ["C", "2d", 0.5, 0, 0.5]], "relaxed_in": "r²SCAN+rVV10", "starting_structure": "a calculated one from the Alexandria database", "slab": {"atoms": 8, "thickness_A": 11.3, "surface_cell": {"a": 3.63, "b": 5.02, "gamma": 90.0}}}, "ground_state": {"method": "r²SCAN+rVV10", "program": "dft", "energy_above_hull_meV_per_atom": 51, "magnetic_order": "antiferromagnetic"}, "run_times": {"this_property": ["The learned potential PET-OMat, first guess at the structure, which DFT may not use (8 atoms): 8 s on 4 vCPUs (AMD EPYC).", "The learned potential PET-OMat, screening and relaxations of candidate slabs, 3 runs (at most 96 atoms): from 40 s (1 face) to 4.4 min (14 faces) on 16 vCPUs (AMD EPYC), summing to 6.2 min.", "r²SCAN+rVV10 relaxation in a fixed cell (8 atoms, 80 k-points, spin-polarised, cell with vacuum, 5 steps): 72 s on 4 vCPUs (Intel Xeon 6975P-C).", "r²SCAN+rVV10 relaxation in a fixed cell, 4 runs (spin-polarised, cell with vacuum, 5 steps): from 1.9 min (24 atoms, 30 k-points) to 11 min (32 atoms, 20 k-points) on 16 vCPUs, summing to 20 min.", "r²SCAN+rVV10 single point (8 atoms, 165 k-points, spin-polarised, cell with vacuum): 1.9 min on 4 vCPUs (Intel Xeon 6975P-C).", "r²SCAN+rVV10 single point, 7 runs (spin-polarised): from 17 s (8 atoms, 1,125 k-points) to 12 min (32 atoms, 45 k-points, cell with vacuum) on 16 vCPUs, summing to 28 min.", "Together these used 15 vCPU-hours.", "These runs were for 5 cuts of its faces together."]}}